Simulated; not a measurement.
{"formula": "RuAsO4", "space_group": "I4_1md", "property": "magnetic ground state among collinear orders", "method": {"name": "r²SCAN", "program": "dft", "known_error": "On oxides and halides that come out as metals without a U in our tests, it told rightly whether a magnet has a net moment or is an antiferromagnet in 25 of 44, and gave moments to 32 of 38 that have no magnetic order. Its competing phases and elements may have used one too. Put on one zero, their energies agreed within 0.13 meV per atom in nine of ten, but about one magnetic run in fifty ended in another state."}, "notes": ["The moments are spins alone, and a site's is that within a sphere whose radius is about 0.4 of its atom's shortest bond. That holds only a third to three quarters of a 4d or 5d ion's spin.", "A label such as O2 counts that element's sites, in the structure's order.", "Without a U, r²SCAN can turn an insulating oxide or halide with moments into a metal.", "r²SCAN can give a metal moments that are too large, or that the real one lacks, and can choose the wrong order."], "caution": "Some of these results are doubtful; see the notes after them.", "values": {"magnetic_order": "antiferromagnetic", "kind_of_order_is_decided_in_this_method": true, "net_moment_μB_per_formula_unit": 0.0, "site_moments_μB": {"Ru": [0.53, -0.53], "O2": [0.05, -0.05]}, "list_of_orders": [{"order": "the ground state's order (spins opposed in all of the Ru–Ru pairs at 3.51 Å and none at 5.40 Å)", "energy_meV_per_magnetic_atom": -21}, {"order": "spins opposed in 3/4 of the Ru–Ru pairs at 3.51 Å and half at 5.40 Å", "energy_meV_per_magnetic_atom": -17.9}, {"order": "spins opposed in half of the Ru–Ru pairs at 3.51 Å and half at 5.40 Å", "energy_meV_per_magnetic_atom": -12.8}, {"order": "spins opposed in half of the Ru–Ru pairs at 3.51 Å and all at 5.40 Å", "energy_meV_per_magnetic_atom": -12.4}, {"order": "parallel spins", "energy_meV_per_magnetic_atom": 0}]}, "structure": {"cell": {"a": 6.345, "c": 6.021}, "sites": [["Ru", "4a", 0, 0, 0], ["As", "4a", 0, 0, 0.4878], ["O", "8b", 0, 0.1921, 0.7235], ["O", "8b", 0, 0.191, 0.2558]], "relaxed_in": "r²SCAN", "starting_structure": "a calculated one from the Alexandria database"}, "ground_state": {"method": "r²SCAN", "program": "dft", "energy_above_hull_meV_per_atom": 40}, "notes_on_the_results": {"notes": ["By their coarse meshes of k-points, the list's energies can be several meV off.", "Spins are opposed in all of the Ru–Ru pairs at 3.51 Å. The spins form alternating (110) layers, 2.2 Å apart.", "This is the lowest state found from seven collinear starts. The list's distances and energies, per Ru, are from rougher runs with fewer k-points, on the structure relaxed from parallel spins. With the two compared states relaxed and with the full k-points, this state lies 21 meV per Ru below parallel spins. The list leaves out further states, from −8.6 up.", "The ground state leaves out spin–orbit coupling, which is strong on Ru, and can change or remove the moments, and with them the order and any gap."]}}